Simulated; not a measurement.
{"formula": "V2Co3Pt4", "space_group": "C2/m", "property": "magnetic ground state among collinear orders", "method": {"name": "r²SCAN", "program": "dft", "known_error": "On metals of V to Ni other than oxides and halides in our tests, it told rightly whether a magnet has a net moment or is an antiferromagnet in 82 of 96, made strong magnets' net moments 14% too large on average, and gave moments to 13 of 22 that have no magnetic order. Its competing phases and elements may have used any of our builds. Put on one zero, their energies agreed within 0.13 meV per atom in nine of ten, but about one magnetic run in fifty ended in another state."}, "notes": ["The moments are spins alone, and a site's is that within a sphere whose radius is about 0.4 of its atom's shortest bond.", "A label such as Co1 counts that element's sites, in the structure's order.", "The values with spin–orbit coupling rest on a further run, with no atom moved and the spins started along c. All the others leave it out.", "Moments that are too large can reverse the polarisation's sign, as they do in iron.", "r²SCAN puts the magnetic metals Cr, Fe and Co too low in energy beside many of their compounds, so one that has been made can seem unstable, most of all where that element is among its competing phases.", "In our tests r²SCAN made most magnetic metals' net moments too large, a few by over half. A weak moment can be several times too large, and even a large one may not be real."], "caution": "Some of these results are doubtful; see the notes after them.", "structure": {"cell": {"a": 8.423, "b": 3.828, "c": 7.907, "beta": 109.03}, "sites": [["V", "4i", 0.3236, 0, 0.7638], ["Co", "2a", 0, 0, 0], ["Co", "4i", 0.3396, 0, 0.449], ["Pt", "4i", 0.0131, 0, 0.3333], ["Pt", "4i", 0.336, 0, 0.111]], "relaxed_in": "r²SCAN", "starting_structure": "a calculated one from the Alexandria database"}, "values": {"magnetic_order": "ferrimagnetic", "kind_of_order_is_decided_in_this_method": true, "net_moment_μB_per_formula_unit": 4.13, "magnetisation_T": 0.4, "site_moments_μB": {"V": -0.89, "Co1": 2.0, "Co2": 1.93, "Pt1": 0.15, "Pt2": 0.15}, "spin_polarisation_at_fermi_level_percent": -40, "with_spin_orbit": {"sizes_of_spin_moments_μB": {"V": 0.84, "Co": 1.94, "Pt": 0.15}, "net_spin_moment_μB_per_formula_unit": 4.23}, "without_it_on_the_same_k_points": {"sizes_of_spin_moments_μB": {"V": 0.89, "Co": 1.95, "Pt": 0.15}, "net_spin_moment_μB_per_formula_unit": 4.13}, "list_of_orders": [{"order": "the ground state's order (spins opposed in all of the Co2–V pairs at 2.54 Å, none of the Co2–Co2 pairs at 2.56 Å, all of the Co2–V pairs at 2.62 Å and all of the Co1–V pairs at 2.75 Å)", "energy_meV_per_magnetic_atom": 0}, {"order": "spins opposed in none of the Co2–V pairs at 2.54 Å, none of the Co2–Co2 pairs at 2.56 Å, all of the Co2–V pairs at 2.62 Å and none of the Co1–V pairs at 2.75 Å (0.4 μB on V)", "energy_meV_per_magnetic_atom": 30}, {"order": "spins opposed in none of the Co2–V pairs at 2.54 Å, none of the Co2–Co2 pairs at 2.56 Å, half of the Co2–V pairs at 2.62 Å and half of the Co1–V pairs at 2.75 Å (0.6 μB on V)", "energy_meV_per_magnetic_atom": 32}]}, "ground_state": {"method": "r²SCAN", "program": "dft", "energy_above_hull_meV_per_atom": 56}, "notes_on_the_results": {"notes": ["By their coarse meshes of k-points, the list's energies can be several meV off.", "The polarisation is averaged over about 0.1 eV, and is negative since it favours the minority spin.", "Spins are opposed in all of the Co2–V pairs at 2.54 Å and in none of the Co2–Co2 pairs at 2.56 Å.", "This is the lowest state found from 29 collinear starts. The list's distances and energies, per V or Co atom, are from rougher runs with fewer k-points, on the structure relaxed from parallel spins. Some spins of a parallel start turned over by themselves, so there is no relaxed parallel state to compare with. The list leaves out further states, from +34 up."]}}